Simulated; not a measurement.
{"formula": "CrVI6", "space_group": "C2/c", "property": "relaxed structure and formation energy", "method": {"name": "r²SCAN+U+rVV10 (U = 1 eV on Cr and 1 eV on V)", "program": "our DFT code", "known_error": "On oxides and halides with a U in our tests, it missed measured formation enthalpies by 0.03 eV per atom and volumes by 2% on average. Its competing phases and elements may have used any of our builds. Put on one zero, their energies agreed within 0.13 meV per atom in nine of ten, but about one magnetic run in fifty ended in another state."}, "notes": ["The values with spin–orbit coupling rest on a further run, with no atom moved and the spins started along c. All the others leave it out. In our tests on six compounds, our DFT code and VASP differed by 0.01 eV per atom on average in the coupling's effect on the formation energy.", "The hull is built from a list of measured and predicted phases of these elements, in the same method. Most of those were relaxed by a learned potential and then loosely by DFT, which in a few left the potential's cell as it was.", "The energies of the metals with a U, and of O₂, F₂ and Cl₂, each have a shift that is fitted to measured formation enthalpies.", "A label such as I1 counts that element's sites, in the structure's order.", "Through its 6 I, Cr shares edges with 3 V. Through its 6 I, V shares edges with 3 Cr.", "The formation energy is relative to Cr's fitted energy, V's fitted energy and solid I₂.", "Our list of phases has no other structure of this formula, so none was compared.", "In our tests on five chlorides and bromides, the gap in r²SCAN with a U was up to 1.5 eV too narrow.", "With spin–orbit coupling a gap in r²SCAN+U+rVV10 is usually too narrow, so it needn't be nearer the real one than the gap without.", "r²SCAN+U+rVV10 can choose the wrong magnetic order, or give one to a crystal that really has none."], "caution": "Some of these results are doubtful; see the notes after them.", "structure": {"cell": {"a": 6.965, "b": 11.982, "c": 13.388, "beta": 90.71}, "sites": [["Cr", "4e", 0, 0.0021, 0.25], ["V", "4e", 0, 0.6634, 0.25], ["I", "8f", 0.1505, 0.1645, 0.8676], ["I", "8f", 0.1747, 0.1585, 0.3692], ["I", "8f", 0.1795, 0.4893, 0.8683]], "relaxed_in": "r²SCAN+U+rVV10 (U = 1 eV on Cr and 1 eV on V)", "before_relaxation": {"source": "a guess, made by putting other elements into another crystal's structure, and relaxing or resizing it with learned potentials", "space_group": "C2/c", "cell": {"a": 7.063, "b": 12.242, "c": 14.564, "beta": 90.75}, "sites": [["Cr", "4e", 0, 0.0001, 0.25], ["V", "4e", 0, 0.6666, 0.25], ["I", "8f", 0.1463, 0.1653, 0.8577], ["I", "8f", 0.1785, 0.1545, 0.3577], ["I", "8f", 0.1834, 0.4889, 0.8579]]}}, "values": {"formation_energy_eV_per_atom": -0.573, "energy_above_hull_meV_per_atom": 3, "band_gap_eV": 0.75, "gap_is_direct": false, "least_direct_gap_eV": 0.76, "density_g_per_cm3": 5.14, "volume_Å3_per_atom": 34.91, "magnetic_order": "ferromagnetic", "kind_of_order_is_decided_in_this_method": false, "net_moment_μB_per_formula_unit": 5.0, "formation_energy_with_spin_orbit_eV_per_atom": -0.559, "band_gap_with_spin_orbit_eV": 0.43, "dimensions_of_bonding": 2, "is_polar": false, "nearest_neighbours_Å": {"V–I": 2.71, "Cr–I": 2.74}, "neighbours": {"Cr": "6 I (4 at 2.74 and 2 at 2.76 Å) [CrI₆ octahedron, angles 87 to 94°]", "V": "6 I (2 at 2.71 and 4 at 2.79 Å) [VI₆ octahedron, angles 85 to 95°]", "I1": "1 Cr at 2.74 Å and 1 V at 2.79 Å (Cr–I–V 94°)", "I2": "1 Cr at 2.74 Å and 1 V at 2.79 Å (Cr–I–V 92°)", "I3": "1 V at 2.71 Å and 1 Cr at 2.76 Å (V–I–Cr 93°)"}, "shortest_distances_of_other_pairs_Å": {"Cr–V": 3.98}, "lowest_mixture_of_other_formulas": [{"formula": "CrI3", "space_group": "P3_112", "share_of_atoms": 0.5, "formation_energy_eV_per_atom": -0.566, "structure_is_from": "the Materials Project"}, {"formula": "VI3", "space_group": "P-1", "share_of_atoms": 0.5, "formation_energy_eV_per_atom": -0.585, "structure_is_by_analogy": true}], "energy_above_that_mixture_meV_per_atom": 3}, "notes_on_the_results": {"notes": ["DFT reaches this structure both by itself and after a learned potential has taken the relaxation's first steps. No distortion of lower symmetry was looked for, except any that an order of spins or orbitals brings, so the crystal may be unstable against one.", "The strongest bonds, judged by their lengths, form layers, and the shortest contact between those is I–I at 4.15 Å.", "The magnetic order is undecided, since the lowest states are too close to rank with confidence.", "Occupations of the d shells' natural orbitals, out of 1 for each spin, with U = 1 eV on Cr and 1 eV on V: Cr, majority 0.99 × 3, 0.53, 0.52 and minority 0.25, 0.24, 0.06 × 3; V, majority 0.99 × 2, 0.43, 0.31, 0.20 and minority 0.25, 0.23, 0.08, 0.05 × 2.", "The electrons with a U may settle in several states, and this is the lowest that a search found in this cell.", "The band gap is indirect, from Γ to the zone-boundary point k = (0, 1, 0). Both edges of the gap belong to the majority spin. The least direct gap within one spin lies at the zone-boundary point k = (0, 1, 0). Here k is in the reciprocal axes of the conventional cell."]}, "run_times": {"relaxation_and_ground_state": ["The learned potential PET-OMat, first guess at the structure, which DFT may not use (16 atoms): 10 s on 4 vCPUs (Intel Xeon).", "Our DFT code, r²SCAN+U+rVV10 single point, 37 runs (spin-polarised): from 15 s (16 atoms, 50 k-points, light settings) to 3.2 min (64 atoms, 12 k-points, light settings) on 16 vCPUs, summing to 29 min.", "Our DFT code, r²SCAN+U+rVV10 single point, 2 runs (16 atoms, 12 k-points, spin-polarised, light settings): 26 to 43 s each on 4 vCPUs (Intel Xeon).", "Our DFT code, r²SCAN+U+rVV10 search for the lowest filling of the orbitals, 3 runs (16 atoms, spin-polarised, light settings): from 2.2 min to 47 min (both of those: 9 k-points) on 4 vCPUs (Intel Xeon), summing to 86 min.", "Our DFT code, r²SCAN+U+rVV10 relaxation, 7 runs (spin-polarised): from 21 s (16 atoms, 16 k-points, 2 steps) to 2.4 min (32 atoms, 48 k-points, 2 steps) on 16 vCPUs (Intel Xeon), summing to 8.9 min.", "Our DFT code, r²SCAN+U+rVV10 single point with band energies, 3 runs (16 atoms, spin-polarised): from 16 s (24 k-points, bands at 12 k-points) to 73 s (96 k-points, bands at 10 k-points) on 16 vCPUs, summing to 2.3 min.", "Our DFT code, r²SCAN+U+rVV10+SOC single point with band energies, 2 runs (16 atoms, 24 k-points): 58 s (bands at 12 k-points) and 59 s (with a search for the band edges over many further k-points) on 16 vCPUs (AMD EPYC).", "Together these used 17 vCPU-hours."]}}